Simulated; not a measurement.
{"formula": "RbCu(BF4)2", "space_group": "R-3", "property": "spin–orbit splittings at the band edges", "method": {"name": "r²SCAN with spin–orbit coupling", "program": "dft", "known_error": "In our tests on 11 semiconductors with no atom heavier than tellurium, r²SCAN's split-off energies were typically 5% under the measured ones (in Carrier and Wei, arXiv:cond-mat/0403409), while its gaps are usually too narrow, and its spin splittings have had only one test against measurement (Sakano et al., arXiv:1205.3005)."}, "notes": ["The bands, and so the gap, were made self-consistent with spin–orbit coupling, with no atom moved.", "The crystal has an inversion, which with time reversal keeps every level twofold, so no band's spins are split.", "Coordinates of k are in the reciprocal axes of the conventional cell.", "The remaining notes are on the crystal's structure and ground state.", "r²SCAN puts Cu's and Ag's filled d levels too high, so such a compound's gap is typically 1 to 2 eV too narrow, and can close."], "structure": {"cell": {"a": 4.956, "c": 22.611}, "sites": [["Rb", "3a", 0, 0, 0], ["Cu", "3b", 0, 0, 0.5], ["B", "6c", 0, 0, 0.2443], ["F", "6c", 0, 0, 0.3066], ["F", "18f", -0.0006, 0.2679, 0.2247]], "relaxed_in": "r²SCAN", "starting_structure": "a calculated one from the Alexandria database"}, "values": {"r²SCAN_gap_without_the_coupling_eV": 2.17, "r²SCAN_gap_with_the_coupling_eV": 2.13, "valence_top_at": "zone-boundary point k = (0.5, 0, 0.5)", "conduction_bottom_at": "Γ", "valence_spin_splitting_meV": 0, "valence_spin_splitting_coefficient_α_eV_Å": 0, "conduction_spin_splitting_meV": 0, "conduction_spin_splitting_coefficient_α_eV_Å": 0}, "ground_state": {"method": "r²SCAN", "program": "dft", "energy_above_hull_meV_per_atom": 53, "magnetic_order": "none"}, "notes_on_the_results": {"notes": ["Without the coupling, neither edge is a threefold level that lies clear of the other bands, so no split-off energy is given."]}, "run_times": {"this_property": ["r²SCAN+SOC single point with band energies (12 atoms, 64 k-points, with a search for the band edges over many further k-points): 10 s on 16 vCPUs (Intel Xeon)."]}}